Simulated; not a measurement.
{"formula": "Pt5AgZn4", "space_group": "P4/mmm", "property": "electric field gradients and quadrupole couplings", "method": {"name": "r²SCAN", "program": "dft", "known_error": "These runs use's own PAW data, which differ from the ground state's."}, "notes": ["The gradients are for atoms at rest. Vzz is the tensor's principal value of largest size. A coupling is the size of eQVzz/h, for the isotope's tabulated quadrupole moment Q (Stone, IAEA, INDC(NDS)-0833, 2021). A site's number counts its element's sites in the structure's order.", "Spin–orbit coupling is left out, which can move the gradients at and beside Pt. In our tests it moved some heavy elements' by next to nothing, and Bi's in Bi₂Se₃ by over half."], "caution": "Some of these results are doubtful; see the notes after them.", "structure": {"cell": {"a": 2.86, "c": 17.781}, "sites": [["Pt", "1a", 0, 0, 0], ["Pt", "2g", 0, 0, 0.194], ["Pt", "2g", 0, 0, 0.3852], ["Ag", "1d", 0.5, 0.5, 0.5], ["Zn", "2h", 0.5, 0.5, 0.0973], ["Zn", "2h", 0.5, 0.5, 0.2921]], "relaxed_in": "r²SCAN", "starting_structure": "a calculated one from the Alexandria database"}, "values": {"sites": {"Pt1": {"Vzz_1e21_V_per_m2": 19.0, "asymmetry": 0.0, "Vzz_axis": "along c"}, "Pt2": {"Vzz_1e21_V_per_m2": 17.8, "asymmetry": 0.0, "Vzz_axis": "along c"}, "Pt3": {"Vzz_1e21_V_per_m2": 12.0, "asymmetry": 0.0, "Vzz_axis": "along c"}, "Ag": {"Vzz_1e21_V_per_m2": -2.89, "asymmetry": 0.0}, "Zn1": {"Vzz_1e21_V_per_m2": -2.25, "asymmetry": 0.0, "isotope": "67Zn", "quadrupole_coupling_size_MHz": 6.63, "highest_NQR_line_MHz": 1.99}, "Zn2": {"Vzz_1e21_V_per_m2": -2.26, "asymmetry": 0.0, "isotope": "67Zn", "quadrupole_coupling_size_MHz": 6.66, "highest_NQR_line_MHz": 2.0}}}, "ground_state": {"method": "r²SCAN", "program": "dft", "energy_above_hull_meV_per_atom": 6, "magnetic_order": "none"}, "notes_on_the_results": {"notes": ["By Löwdin's projections in the DFT code, Pt1's d orbitals hold 9.32 electrons, and dxy + dx²−y² − (dxz + dyz)/2 − dz² is −0.07, with z along the axis of Vzz; Pt2's d orbitals hold 9.32 electrons, and dxy + dx²−y² − (dxz + dyz)/2 − dz² is −0.06, with z along the axis of Vzz; Pt3's d orbitals hold 9.28 electrons, and dxy + dx²−y² − (dxz + dyz)/2 − dz² is −0.09, with z along the axis of Vzz. These counts move charge from anions to cations, so they compare only between sites with like neighbours, and to about 0.03 electron. A positive imbalance makes Vzz more positive, but uneven p orbitals, which aren't counted, often outweigh it.", "The gradient at Pt1, Pt2 and Pt3 is what is left of large parts that cancel.", "At Ag, Zn1 and Zn2, a coarser mesh of k-points may change the gradient by up to a quarter, or by 0.04 × 10²¹ V/m² where it is small.", "We haven't compared a gradient at Pt1, Pt2 and Pt3 with measurement, so the known error doesn't cover it."]}, "run_times": {"this_property": ["r²SCAN single point with electric field gradients (10 atoms, 2,646 k-points): 80 s on 4 vCPUs (Intel Xeon).", "r²SCAN single point with electric field gradients on a coarser k-mesh as a check (10 atoms, 1,296 k-points): 69 s on 4 vCPUs (Intel Xeon).", "r²SCAN single point (10 atoms, 576 k-points): 26 s on 4 vCPUs (AMD EPYC).", "Together these used 12 vCPU-minutes."]}}